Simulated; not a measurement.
{"title": "Surface group's replacement, on amorphous SiO₂ with 4.1 OH per nm²: EtSH replaces a surface OH with SEt, releasing H₂O", "sort": "surface group's replacement", "process": "Steps of this sort occur in a surface's treatment before or during atomic layer deposition. These molecules and this surface are one of many combinations that were calculated for comparison, and need not be a working process.", "equation": "OH* + EtSH → SEt* + H₂O", "notation": "A star marks what is bound to the surface.", "surface": "amorphous SiO₂ with 4.1 OH per nm²", "molecules": ["EtSH, ethanethiol", "H₂O, water"], "series": [{"series": "on several surfaces: EtSH replaces a surface OH with SEt, releasing H₂O", "what_changes": "the surface", "here": "amorphous SiO₂ with 4.1 OH per nm²"}, {"series": "on amorphous SiO₂ with 4.1 OH per nm²: HY replaces a surface OH with Y, releasing H₂O", "what_changes": "the molecule HY", "here": "EtSH"}], "method": {"slab": "The slab was cut from a glass that the learned potential PET-MAD-S 1.6 quenched from the melt, and that r²SCAN+rVV10 relaxed to zero stress. Its lower part is held, and the cut bonds there are capped with H or OH. That potential chose which silanols to condense, and annealed the top, and r²SCAN+rVV10 then chose among several forms. This is one patch of 1.5 nm² of one glass, whose sites differ from each other and from other patches'. It has strained small rings, and hollows about 5 Å deep. For this record DFT relaxed all but the 34 held atoms of the slab's 101 (Si₂₉H₁₂O₆₀), in a periodic cell of 12.05 by 12.04 Å at 91° (1.45 nm²) that is 27.5 Å high.", "dft": "Plane-wave PAW DFT in our DFT code, with a cutoff of 540 eV (around which the plane waves fade out), the Γ point alone, Gaussian smearing of 0.01 eV and a dipole correction. Each gas is one molecule in a box, at the same cutoff. Structures were converged on r²SCAN+rVV10's own forces, to 0.03 eV/Å unless a doubt says otherwise, by our optimiser, in which a learned potential only chooses the next point. Each energy is then a single point with a search for lower electronic states, magnetic ones included. The values in HSE06-D3(BJ), rev-vdW-DF2, RPBE and ωB97M-V are such single points on r²SCAN+rVV10's structures, and not those methods' own minima or saddles. RPBE has no dispersion term, so can put a state that dispersion binds, as it does a large adsorbed molecule, far too high.", "search": "Paths were searched with the potential PET-MAD (PET-MAD-S 1.6, learned from r²SCAN without spin), with D3(BJ) added. From 5 choices of reacting atoms it relaxed 224 poses with the bonds half made, tried to climb from 32 of them to saddles, and drove the bonds from 20 other starts, and found 43 paths, repeats included. The choices were of these sorts: in place of an OH bonded to one Si, with the molecule's hydrogen going straight to the OH; in place of an OH bonded to one Si, with the molecule's proton passed on by an OH bonded to one Si. A second learned potential made 192 further searches for saddles and relaxed 200 poses of the adsorbed gas. 9 of the lowest paths were then tried in DFT. The record gives one that runs downhill from the gas if there is one, and otherwise the lowest, preferring those without side reactions. Each saddle has a negative curvature in DFT, and was followed down on both sides. A lower path, or another reaction altogether, may exist. Any barrier between the gas and the path's start wasn't searched for in DFT.", "clusters": "A value “on a cluster” is the slab's in ωB97M-V, plus the named method's less ωB97M-V's on C2H14O5SSi2, which is cut from each structure around the reacting atoms, with H on its 6 cut bonds. A gas is its own cluster. Those runs are our DFT code's, all-electron and scalar-relativistic, with the functionals in x2c-TZVPPall with added diffuse functions, and with no counterpoise correction. CCSD(T) is on restricted Hartree–Fock orbitals, with a frozen core and frozen natural orbitals, in x2c-TZVPPall, and MP2 adds the step to x2c-QZVPPall with diffuse functions, without extrapolating. Whatever the cluster leaves out, such as most of a molecule's binding by dispersion, stays the hybrid's. As a test of the cut, the change from r²SCAN+rVV10 to ωB97M-V in the barrier differs by 0.04 eV between cluster and slab, or 2% of that value.", "zero_point_terms": "They are harmonic, from the vibrations of 18 atoms at and around the reacting bonds, with all the others held. Each is for r²SCAN+rVV10's own states, and needn't suit a method whose value is between others.", "warnings": "The optimiser's points go through the program's interface for dynamics, which can warn of a trajectory's energy whenever the search jumps to an unrelated structure. A real change of electronic state at a given structure shows against its single point, and is then listed as a doubt."}, "known_errors": ["This sort of step hasn't been checked against measurements. Where 17 of our saddles' energies from the gas were set against experiments, mostly for small molecules on silicon and metals, r²SCAN+rVV10 was off by 0.38 eV on average (70% of their mean size), and too low in 16. On the same structures the error was 0.30 eV (55%) in rev-vdW-DF2, 0.28 eV (51%) in RPBE.", "In 97 random steps of this kind, searched with one potential, a second search with twice the tries found a path more than 0.1 eV lower, or one with no barrier, in 16, where barriers averaged 0.9 eV. Three slower ones hadn't ended, and neither search can find a mechanism that wasn't among its routes.", "On our structures, mostly of non-metals, VASP's single points repeated 133 of r²SCAN+rVV10's barriers to 0.008 eV on average (1% of their mean size), and 159 reaction energies to 0.012 eV (1%). A finer k-mesh moved such values by under 0.01 eV on average (under 1%), and by 0.17 eV at most.", "Energies are electronic ones, extrapolated to no smearing, with no zero-point, thermal or entropy terms and no spin–orbit coupling. They hold for this slab and coverage, and the slab's size wasn't varied for this case."], "reacting_bonds": {"site_and_mechanism": "in place of an OH bonded to one Si, with the molecule's proton passed on by an OH bonded to one Si", "bonds_to_form": ["Si74–S104", "H110–O96", "H97–O98"], "bonds_to_break": ["S104–H110", "O96–H97", "Si74–O98"]}, "outcome": "Two saddles were found on the path.", "values": [{"quantity": "barrier", "definition": "The energy of saddle 1 less that of the adsorbed complex. It's the path's largest rise from a minimum to a later saddle. The path itself starts 0.35 eV above the latter, and no barrier between those two was calculated.", "eV": {"r²SCAN+rVV10": 1.83, "CCSD(T) on a cluster": 2.16, "HSE06-D3(BJ)": 1.96, "rev-vdW-DF2": 1.79, "RPBE": 1.96, "ωB97M-V": 2.06}, "agreement": "The slab's 4 methods with dispersion span 0.27 eV, or 15% of r²SCAN+rVV10's value.", "zero_point_term_to_add_eV": {"r²SCAN+rVV10": -0.07}}, {"quantity": "saddle's energy from the gas"}, {"quantity": "reverse barrier", "definition": "The energy of saddle 1 less that of the path's end. It's the largest such rise on the way back from the path's end.", "eV": {"r²SCAN+rVV10": 0.82, "CCSD(T) on a cluster": 1.1, "HSE06-D3(BJ)": 0.92, "rev-vdW-DF2": 0.81, "RPBE": 1.15, "ωB97M-V": 1.05}, "agreement": "The slab's 4 methods with dispersion span 0.24 eV, or 29% of r²SCAN+rVV10's value.", "zero_point_term_to_add_eV": {"r²SCAN+rVV10": -0.09}}, {"quantity": "adsorption energy", "definition": "The energy of the adsorbed complex less that of the reactants apart. It's negative where the gas binds, before it reacts. Only places near the reacting sites were searched.", "eV": {"r²SCAN+rVV10": -0.76, "CCSD(T) on a cluster": -0.74, "HSE06-D3(BJ)": -0.86, "rev-vdW-DF2": -0.76, "RPBE": -0.13, "ωB97M-V": -0.74}, "agreement": "The slab's 4 methods with dispersion agree on the sign, and span 0.12 eV, or 16% of r²SCAN+rVV10's value. RPBE, without dispersion, has the same sign as r²SCAN+rVV10.", "zero_point_term_to_add_eV": {"r²SCAN+rVV10": 0.04}}, {"quantity": "reaction energy", "definition": "The energy of the products apart less that of the reactants apart. It's negative where the step releases energy. The surface after was relaxed from this path's end, and may not be in its lowest form.", "eV": {"r²SCAN+rVV10": 0.69, "CCSD(T) on a cluster": 0.71, "HSE06-D3(BJ)": 0.58, "rev-vdW-DF2": 0.63, "RPBE": 0.7, "ωB97M-V": 0.68}, "agreement": "The slab's 4 methods with dispersion agree on the sign, and span 0.11 eV, or 16% of r²SCAN+rVV10's value. RPBE, without dispersion, has the same sign as r²SCAN+rVV10.", "zero_point_term_to_add_eV": {"r²SCAN+rVV10": -0.02}}, {"quantity": "reaction energy to the lowest product found", "definition": "The same equation's energy, to the lowest product of a separate search over sites and conformers, which a learned potential proposed and DFT relaxed. No path to that product was calculated. This case's series take this value. Its route or site, before it relaxed: in place of an OH bonded to one Si, with the molecule's hydrogen going straight to the OH. In it Si71 is bonded to O78, O65, O66 and S104; S104 is bonded to C103 and Si71.", "eV": {"r²SCAN+rVV10": 0.39, "HSE06-D3(BJ)": 0.23, "rev-vdW-DF2": 0.32, "RPBE": 0.55, "ωB97M-V": 0.37}, "agreement": "The slab's 4 methods with dispersion agree on the sign, and span 0.16 eV, or 41% of r²SCAN+rVV10's value. RPBE, without dispersion, has the same sign as r²SCAN+rVV10."}, {"quantity": "reaction energy before anything leaves", "definition": "The energy of the path's end less that of the reactants apart.", "eV": {"r²SCAN+rVV10": 0.25, "CCSD(T) on a cluster": 0.32, "HSE06-D3(BJ)": 0.17, "rev-vdW-DF2": 0.23, "RPBE": 0.69, "ωB97M-V": 0.28}, "agreement": "The slab's 4 methods with dispersion agree on the sign, and span 0.11 eV, or 44% of r²SCAN+rVV10's value. RPBE, without dispersion, has the same sign as r²SCAN+rVV10.", "zero_point_term_to_add_eV": {"r²SCAN+rVV10": 0.06}}, {"quantity": "desorption energy of what leaves", "definition": "The energy of the products apart less that of the path's end. It includes the surface's relaxation afterwards, and no barrier to it was searched for.", "eV": {"r²SCAN+rVV10": 0.44, "CCSD(T) on a cluster": 0.4, "HSE06-D3(BJ)": 0.4, "rev-vdW-DF2": 0.4, "RPBE": 0.02, "ωB97M-V": 0.4}, "agreement": "The slab's 4 methods with dispersion agree on the sign, and span 0.04 eV, or 9% of r²SCAN+rVV10's value.", "zero_point_term_to_add_eV": {"r²SCAN+rVV10": -0.08}}], "rate_constants": {"about": "log₁₀ of rates in s⁻¹ over one saddle at one site, by harmonic transition-state theory. Each takes its method's energies, and r²SCAN+rVV10's quantum vibrations of the atoms that the zero-point terms cover, with those under 50 cm⁻¹ raised to that. The spread is that of the methods with dispersion. It isn't the whole error, since tunnelling, other paths, anharmonic motion and the other atoms' entropy are left out. None is given where a barrier is too low for the theory, or from a molecule that the method binds by under 3kT. They haven't been checked against measurements, and aren't rates of growth or etching.", "tables": [{"of": "From the gas over saddle 1. It's for a free site and an ideal gas at 1 Torr, and holds while adsorbed molecules mostly desorb again. None is given where they would mostly fill the site.", "rates": [{"celsius": 100, "log10_per_second": {"r²SCAN+rVV10": -14.0, "CCSD(T) on a cluster": -18.7, "HSE06-D3(BJ)": -14.3, "rev-vdW-DF2": -13.5, "RPBE": -24.3, "ωB97M-V": -17.4}, "spread_in_decades": 5.2}, {"celsius": 200, "log10_per_second": {"r²SCAN+rVV10": -11.0, "CCSD(T) on a cluster": -14.7, "HSE06-D3(BJ)": -11.2, "rev-vdW-DF2": -10.6, "RPBE": -19.1, "ωB97M-V": -13.7}, "spread_in_decades": 4.1}, {"celsius": 300, "log10_per_second": {"r²SCAN+rVV10": -9.0, "CCSD(T) on a cluster": -12.0, "HSE06-D3(BJ)": -9.2, "rev-vdW-DF2": -8.7, "RPBE": -15.7, "ωB97M-V": -11.2}, "spread_in_decades": 3.3}, {"celsius": 400, "log10_per_second": {"r²SCAN+rVV10": -7.6, "CCSD(T) on a cluster": -10.2, "HSE06-D3(BJ)": -7.8, "rev-vdW-DF2": -7.3, "RPBE": -13.3, "ωB97M-V": -9.5}, "spread_in_decades": 2.9}]}, {"of": "From the adsorbed complex over saddle 1. The molecule can desorb instead, so this doesn't rank gases by how readily they react.", "rates": [{"celsius": 100, "log10_per_second": {"r²SCAN+rVV10": -11.7, "CCSD(T) on a cluster": -16.1, "HSE06-D3(BJ)": -13.5, "rev-vdW-DF2": -11.2, "RPBE": null, "ωB97M-V": -14.8}, "spread_in_decades": 4.9}, {"celsius": 200, "log10_per_second": {"r²SCAN+rVV10": -6.8, "CCSD(T) on a cluster": -10.3, "HSE06-D3(BJ)": -8.2, "rev-vdW-DF2": -6.4, "RPBE": null, "ωB97M-V": -9.2}, "spread_in_decades": 3.9}, {"celsius": 300, "log10_per_second": {"r²SCAN+rVV10": -3.5, "CCSD(T) on a cluster": -6.4, "HSE06-D3(BJ)": -4.7, "rev-vdW-DF2": -3.2, "RPBE": null, "ωB97M-V": -5.6}, "spread_in_decades": 3.2}, {"celsius": 400, "log10_per_second": {"r²SCAN+rVV10": -1.3, "CCSD(T) on a cluster": -3.7, "HSE06-D3(BJ)": -2.3, "rev-vdW-DF2": -1.0, "RPBE": null, "ωB97M-V": -3.0}, "spread_in_decades": 2.7}]}, {"of": "Backwards from the path's end over saddle 1. The molecule can desorb instead, so this doesn't rank gases by how readily they react.", "rates": [{"celsius": 100, "log10_per_second": {"r²SCAN+rVV10": 1.8, "CCSD(T) on a cluster": -2.1, "HSE06-D3(BJ)": 0.4, "rev-vdW-DF2": 2.0, "RPBE": null, "ωB97M-V": -1.3}, "spread_in_decades": 4.1}, {"celsius": 200, "log10_per_second": {"r²SCAN+rVV10": 3.7, "CCSD(T) on a cluster": 0.7, "HSE06-D3(BJ)": 2.6, "rev-vdW-DF2": 3.8, "RPBE": null, "ωB97M-V": 1.3}, "spread_in_decades": 3.1}, {"celsius": 300, "log10_per_second": {"r²SCAN+rVV10": 4.9, "CCSD(T) on a cluster": 2.4, "HSE06-D3(BJ)": 4.0, "rev-vdW-DF2": 5.0, "RPBE": null, "ωB97M-V": 2.9}, "spread_in_decades": 2.6}, {"celsius": 400, "log10_per_second": {"r²SCAN+rVV10": 5.8, "CCSD(T) on a cluster": 3.7, "HSE06-D3(BJ)": 5.0, "rev-vdW-DF2": 5.9, "RPBE": null, "ωB97M-V": 4.1}, "spread_in_decades": 2.2}]}]}, "states": {"about": "All of these are r²SCAN+rVV10's, unless a key names another method. An atom's number is its place in the cell, and a bonded neighbour is any atom within about 1.3 times the sum of the covalent radii, which at a saddle can be a mere contact. Energies count from the surface before the step, with any arriving gas far away. An imaginary wavenumber is from DFT's curvature along a direction that the optimiser's model gave, so its size is a lower limit. Stiff vibrations are the harmonic ones above 1300 cm⁻¹, of the atoms around the reacting bonds alone. A slab's gap and edges are those of the whole thin slab at its k-points, surface states and underside included, so they aren't the material's own. Where a molecule has no bound empty level, its LUMO is a state of its box. The dipole is the whole cell's, and is positive where its positive end is on top.", "in_order": [{"state": "the surface before the step", "is": "a minimum", "lengths_Å": {"H97–O98": 2.92, "O96–H97": 0.97, "Si74–O98": 1.59}, "stiff_vibrations_per_cm": [3476, 3639], "bonded_neighbours_Å": {"Si74": "O98 1.59, O77 1.61, O78 1.64, O63 1.65", "O96": "H97 0.97, Si72 1.63", "H97": "O96 0.97", "O98": "H99 0.98, Si74 1.59"}, "bader_charges_e": {"Si74": 3.35, "O96": -1.46, "H97": 0.64, "O98": -1.49}, "gap_eV": {"r²SCAN+rVV10": 6.22, "HSE06-D3(BJ)": 7.34}, "band_edges_from_the_vacuum_eV": {"r²SCAN+rVV10": {"highest_filled": -8.15, "lowest_empty": -1.93}, "HSE06-D3(BJ)": {"highest_filled": -9.09, "lowest_empty": -1.75}}, "dipole_e_Å": -0.49}, {"state": "the arriving gas", "is": "a molecule of C₂H₆S", "lengths_Å": {"S104–H110": 1.34}, "bonded_neighbours_Å": {"S104": "H110 1.34, C103 1.82", "H110": "S104 1.34"}, "bader_charges_e": {"S104": 0.0, "H110": -0.06}, "homo_lumo_gap_eV": {"r²SCAN+rVV10": 5.41, "HSE06-D3(BJ)": 5.79}}, {"state": "the adsorbed complex", "is": "a minimum off the path, the lowest that was found with the gas whole, which may lie at another site", "energy_eV": -0.76, "lengths_Å": {"S104–H110": 1.34, "S104–H93": 2.33, "S104–H101": 2.35}, "bonded_neighbours_Å": {"H93": "O92 0.97", "H101": "O100 0.97", "S104": "H110 1.34, C103 1.83", "H110": "S104 1.34"}, "bader_charges_e": {"H93": 0.62, "H101": 0.62, "S104": -0.08, "H110": -0.01, "sum over the atoms from the gas": 0.08}, "gap_eV": {"r²SCAN+rVV10": 5.1, "HSE06-D3(BJ)": 5.91}, "dipole_e_Å": -0.64}, {"state": "the path's start", "is": "a minimum", "energy_eV": -0.4, "lengths_Å": {"Si74–S104": 4.49, "H110–O96": 2.21, "H97–O98": 1.75, "S104–H110": 1.35, "O96–H97": 0.97, "Si74–O98": 1.64}}, {"state": "saddle 1", "is": "a saddle", "energy_eV": 1.07, "lengths_Å": {"Si74–S104": 2.47, "H110–O96": 1.07, "H97–O98": 1.34, "S104–H110": 1.78, "O96–H97": 1.11, "Si74–O98": 1.76}, "angles_deg": {"H110–S104–Si74": 88, "O98–Si74–S104": 80, "S104–H110–O96": 155, "H97–O96–H110": 92, "O96–H97–O98": 155, "Si74–O98–H97": 112}, "imaginary_wavenumber_per_cm": 445, "bonded_neighbours_Å": {"Si74": "O63 1.65, O77 1.66, O78 1.70, O98 1.76, S104 2.47", "O96": "H110 1.07, H97 1.11, Si72 1.67", "H97": "O96 1.11", "O98": "H99 0.97, Si74 1.76", "S104": "C103 1.84, Si74 2.47", "H110": "O96 1.07"}, "bader_charges_e": {"Si74": 3.24, "O96": -1.42, "H97": 0.67, "O98": -1.37, "S104": -0.65, "H110": 0.56}, "gap_eV": {"r²SCAN+rVV10": 5.08, "HSE06-D3(BJ)": 5.84}, "dipole_e_Å": -0.04}, {"state": "intermediate 1", "is": "a minimum", "energy_eV": 0.6, "lengths_Å": {"Si74–S104": 2.19, "H110–O96": 0.98, "H97–O98": 0.99, "S104–H110": 2.19, "O96–H97": 1.67, "Si74–O98": 2.05}}, {"state": "saddle 2", "is": "a saddle", "energy_eV": 0.63, "lengths_Å": {"Si74–S104": 2.18, "H110–O96": 0.98, "H97–O98": 0.99, "S104–H110": 2.17, "O96–H97": 1.71, "Si74–O98": 2.11}, "angles_deg": {"H110–S104–Si74": 87, "O98–Si74–S104": 84, "S104–H110–O96": 149, "H97–O96–H110": 92, "O96–H97–O98": 152, "Si74–O98–H97": 105}, "imaginary_wavenumber_per_cm": 75, "bonded_neighbours_Å": {"Si74": "O77 1.63, O63 1.66, O78 1.70, O98 2.11, S104 2.18", "O96": "H110 0.98, Si72 1.63", "H97": "O98 0.99", "O98": "H99 0.96, H97 0.99, Si74 2.11", "S104": "C103 1.85, Si74 2.18", "H110": "O96 0.98"}, "bader_charges_e": {"Si74": 3.22, "O96": -1.46, "H97": 0.65, "O98": -1.25, "S104": -0.79, "H110": 0.6}, "gap_eV": {"r²SCAN+rVV10": 5.06, "HSE06-D3(BJ)": 5.86}, "dipole_e_Å": -0.16}, {"state": "the path's end", "is": "a minimum", "energy_eV": 0.25, "lengths_Å": {"Si74–S104": 2.1, "H110–O96": 0.98, "H97–O98": 0.97, "S104–H110": 2.16, "O96–H97": 2.05, "Si74–O98": 4.39}, "bonded_neighbours_Å": {"Si74": "O77 1.62, O78 1.64, O63 1.64, S104 2.10", "O96": "H110 0.98, Si72 1.62", "H97": "O98 0.97", "O98": "H99 0.96, H97 0.97", "S104": "C103 1.86, Si74 2.10", "H110": "O96 0.98"}, "bader_charges_e": {"Si74": 3.23, "O96": -1.47, "H97": 0.59, "O98": -1.19, "S104": -0.83, "H110": 0.61}, "gap_eV": {"r²SCAN+rVV10": 4.99, "HSE06-D3(BJ)": 5.79}, "dipole_e_Å": -0.35}, {"state": "the surface after the step", "is": "a minimum", "lengths_Å": {"Si74–S104": 2.1, "H110–O96": 0.98, "S104–H110": 2.17}, "bonded_neighbours_Å": {"Si74": "O77 1.62, O78 1.63, O63 1.64, S104 2.10", "O96": "H110 0.98, Si72 1.61", "S104": "C103 1.86, Si74 2.10", "H110": "O96 0.98"}, "bader_charges_e": {"Si74": 3.23, "O96": -1.47, "S104": -0.81, "H110": 0.6}, "gap_eV": {"r²SCAN+rVV10": 5.1, "HSE06-D3(BJ)": 5.88}, "band_edges_from_the_vacuum_eV": {"r²SCAN+rVV10": {"highest_filled": -6.76, "lowest_empty": -1.66}, "HSE06-D3(BJ)": {"highest_filled": -7.35, "lowest_empty": -1.47}}, "dipole_e_Å": -0.25}, {"state": "the leaving gas", "is": "a molecule of H₂O", "lengths_Å": {"H97–O98": 0.96}, "stiff_vibrations_per_cm": [1643, 3810, 3913], "bonded_neighbours_Å": {"H97": "O98 0.96", "O98": "H97 0.96, H99 0.96"}, "bader_charges_e": {"H97": 0.57, "O98": -1.13}, "homo_lumo_gap_eV": {"r²SCAN+rVV10": 7.22, "HSE06-D3(BJ)": 7.97}}]}, "structures": {"about": "Positions in Å of the reacting groups and the atoms that hold them, with the vacuum along +z. The slab is periodic in its plane, so two bonded atoms may be printed a cell apart. The minima and saddles are r²SCAN+rVV10's.", "the path's start": "O63 7.13 2.77 13.53; Si72 8.25 6.33 14.74; Si74 7.37 1.82 14.83; O77 6.23 0.68 14.90; O78 8.78 1.04 14.91; O96 8.39 4.96 15.57; H97 7.65 4.37 15.77; O98 7.14 2.74 16.17; H99 6.34 2.54 16.65; C102 8.27 3.63 19.34; C103 9.19 2.53 18.84; S104 10.51 3.15 17.75; H105 7.49 3.21 19.98; H106 8.83 4.36 19.92; H107 7.80 4.15 18.51; H108 9.71 2.04 19.66; H109 8.63 1.76 18.29; H110 9.71 3.68 16.80", "saddle 1": "O63 7.30 2.79 13.51; Si72 8.12 6.50 14.74; Si74 7.52 1.95 14.92; O77 6.28 0.85 15.02; O78 8.67 0.71 14.71; O96 7.67 5.21 15.70; H97 6.97 4.35 15.69; O98 6.59 3.08 15.91; H99 5.65 2.88 15.83; C102 8.58 3.90 18.74; C103 8.87 2.65 17.93; S104 9.35 3.03 16.19; H105 8.37 3.63 19.77; H106 9.43 4.58 18.73; H107 7.72 4.43 18.34; H108 9.71 2.09 18.35; H109 8.01 1.99 17.90; H110 8.50 4.58 15.97", "saddle 2": "O63 7.17 2.78 13.51; Si72 8.24 6.38 14.75; Si74 7.29 1.91 14.92; O77 6.11 0.79 15.01; O78 8.58 0.85 14.58; O96 7.44 5.25 15.61; H97 6.16 4.13 15.40; O98 5.76 3.23 15.50; H99 5.06 3.16 14.84; C102 6.63 3.99 18.59; C103 6.93 2.60 18.08; S104 8.24 2.54 16.78; H105 5.92 3.92 19.42; H106 7.53 4.48 18.96; H107 6.19 4.62 17.82; H108 7.33 1.96 18.87; H109 6.05 2.11 17.67; H110 7.99 4.58 16.07", "the path's end": "O63 7.18 2.85 13.51; Si72 8.41 6.56 14.67; Si74 7.35 1.92 14.85; O77 6.14 0.85 14.83; O78 8.73 1.03 14.88; O96 7.25 6.00 15.65; H97 5.55 5.73 14.53; O98 4.71 5.37 14.21; H99 4.59 5.74 13.33; C102 4.96 4.33 17.61; C103 5.35 3.26 16.60; S104 7.20 3.03 16.63; H105 3.88 4.43 17.61; H106 5.29 4.06 18.62; H107 5.39 5.29 17.35; H108 4.91 2.29 16.84; H109 5.05 3.56 15.60; H110 7.34 5.07 15.95"}, "run_times": ["search for the step's paths with the learned potential PET-MAD and D3(BJ) (110 atoms): 3,870 s on 16 vCPUs (AMD EPYC).", "first guesses at the step's saddles with the learned potential PET-MAD and D3(BJ) (110 atoms): 404 s on 16 vCPUs (AMD EPYC).", "searches for saddles and their ends with a learned potential, and not DFT, 3 runs (110 atoms): 46 to 207 s each on one shared H100.", "turning groups about their bonds, with no energies: 2 s on 4 vCPUs (AMD EPYC).", "relaxations with a learned potential, and not DFT, 2 runs (107 to 110 atoms): 42 to 47 s each on one shared H100.", "checks of the proposed structures with the learned potential PET-MAD and D3(BJ), 2 runs (110 atoms): 42 to 186 s each on 8 vCPUs (AMD EPYC, Intel Xeon).", "r²SCAN+rVV10 relaxation in our DFT code, with the learned potential PET-MAD choosing the steps, 10 runs (101 to 110 atoms): 30 to 141 s each on 16 vCPUs (AMD EPYC, Intel Xeon, Intel Xeon 6975P-C).", "r²SCAN+rVV10 single point in our DFT code, with a search for lower electronic states, 15 runs (101 to 110 atoms): 40 to 224 s each on 16 vCPUs (AMD EPYC, AMD EPYC 9755, Intel Xeon, Intel Xeon Platinum 8375C).", "r²SCAN+rVV10 relaxation of a molecule in our DFT code, with the learned potential PET-MAD choosing the steps, 2 runs (3 to 9 atoms): 17 to 131 s each on 8 vCPUs (AMD EPYC, Intel Xeon).", "r²SCAN+rVV10 single point of a molecule in our DFT code, with a search for lower electronic states, 2 runs (3 to 9 atoms): 19 to 141 s each on 8 vCPUs (AMD EPYC, Intel Xeon).", "r²SCAN+rVV10 search for saddles and their ends in our DFT code, with the learned potential PET-MAD choosing the steps (110 atoms): 11,371 s on 16 vCPUs (Intel Xeon).", "search for the lowest product with the learned potential PET-MAD and D3(BJ) (110 atoms): 629 s on 16 vCPUs (AMD EPYC).", "rev-vdW-DF2 single point in our DFT code, with a search for lower electronic states, 2 runs (101 to 107 atoms): 30 to 131 s each on 16 vCPUs (AMD EPYC, Intel Xeon).", "RPBE single point in our DFT code, with a search for lower electronic states, 2 runs (101 to 107 atoms): 18 to 153 s each on 16 vCPUs (AMD EPYC, Intel Xeon).", "HSE06-D3(BJ) single point in our DFT code, with a search for lower electronic states (107 atoms): 262 s on 16 vCPUs (Intel Xeon).", "ωB97M-V single point in our DFT code, with a search for lower electronic states (107 atoms): 654 s on 16 vCPUs (Intel Xeon).", "rev-vdW-DF2 single point of a molecule in our DFT code, with a search for lower electronic states, 2 runs (3 to 9 atoms): 19 to 43 s each on 8 vCPUs (AMD EPYC, Intel Xeon).", "RPBE single point of a molecule in our DFT code, with a search for lower electronic states, 2 runs (3 to 9 atoms): 13 to 25 s each on 8 vCPUs (Intel Xeon).", "HSE06-D3(BJ) single point of a molecule in our DFT code, with a search for lower electronic states, 2 runs (3 to 9 atoms): 27 to 49 s each on 8 vCPUs (Intel Xeon).", "ωB97M-V single point of a molecule in our DFT code, with a search for lower electronic states, 2 runs (3 to 9 atoms): 75 to 128 s each on 8 vCPUs (AMD EPYC, Intel Xeon).", "HSE06-D3(BJ) single point in our DFT code, with a search for lower electronic states (101 atoms): 15 s on one H200.", "ωB97M-V single point in our DFT code, with a search for lower electronic states (101 atoms): 30 s on one H200.", "rev-vdW-DF2 single points on 5 structures in our DFT code, with a search for lower electronic states (110 atoms): 474 s on 16 vCPUs (Intel Xeon).", "RPBE single points on 5 structures in our DFT code, with a search for lower electronic states (110 atoms): 203 s on 16 vCPUs (Intel Xeon 6975P-C).", "HSE06-D3(BJ) single points on 5 structures in our DFT code, with a search for lower electronic states (110 atoms): 778 s on 16 vCPUs (AMD EPYC).", "ωB97M-V single points on 5 structures in our DFT code, with a search for lower electronic states (110 atoms): 4,614 s on 16 vCPUs (AMD EPYC 9755).", "r²SCAN+rVV10 force constants by finite differences in our DFT code, 6 runs (101 to 110 atoms): 717 to 3,533 s each on 16 vCPUs (AMD EPYC, AMD EPYC 9755, Intel Xeon).", "r²SCAN+rVV10 force constants by finite differences in our DFT code, 2 runs (3 to 9 atoms): 148 to 168 s each on 8 vCPUs (AMD EPYC, Intel Xeon).", "single points of a molecule or a capped cluster in HSE06-D3(BJ), ωB97M-V, r²SCAN+rVV10, in a triple-zeta basis, in our DFT code, 8 runs (3 to 24 atoms): 4 to 38 s each on 8 vCPUs (AMD EPYC, AMD EPYC 9755).", "CCSD(T) of a molecule or a capped cluster in a triple-zeta basis, with MP2 in a quadruple-zeta one, in our DFT code, 2 runs (15 to 21 atoms): 32 to 95 s each on 16 vCPUs (AMD EPYC).", "CCSD(T) of a molecule or a capped cluster in a triple-zeta basis, with MP2 in a quadruple-zeta one, in our DFT code, 2 runs (3 to 9 atoms): 5 to 17 s each on 8 vCPUs (AMD EPYC, AMD EPYC 9755).", "CCSD(T) of a molecule or a capped cluster in a triple-zeta basis, with MP2 in a quadruple-zeta one, in our DFT code, 4 runs (24 atoms): 57 to 285 s each on 32 vCPUs (AMD EPYC, AMD EPYC 9755, Intel Xeon)."]}